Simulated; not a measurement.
{"formula": "SrIrAlSi2", "space_group": "I-4m2", "property": "relaxed structure and formation energy", "method": {"name": "r²SCAN", "program": "dft", "known_error": "On alloys and other crystals with few anions or none in our tests, it missed measured formation enthalpies by 0.05 eV per atom and volumes by 1.5% on average. Its competing phases and elements may have used any of our builds. Put on one zero, their energies agreed within 0.13 meV per atom in nine of ten, but about one magnetic run in fifty ended in another state."}, "notes": ["A learned potential took the relaxation's first steps, and DFT finished it. No distortion of lower symmetry was looked for, except any that an order of spins or orbitals brings, so the crystal may be unstable against one.", "The values with spin–orbit coupling rest on a further run, with no atom moved. All the others leave it out.", "The hull is built from a list of measured and predicted phases of these elements, in the same method. Most of those were relaxed by a learned potential and then loosely by DFT, which in a few left the potential's cell as it was.", "In our tests the cohesive energies of 22 transition metals missed by 0.4 eV per atom on average, and a compound carries its elements' errors in proportion.", "The states at the Fermi level are averaged over about 0.1 eV.", "The formation energy is relative to fcc Sr (ferromagnetic in r²SCAN, unlike the real metal; the moments lower that metal by about 8 meV per Sr atom), fcc Ir, fcc Al and diamond Si.", "Our list of phases has no other structure of this formula, so none was compared."], "structure": {"cell": {"a": 4.083, "c": 10.788}, "sites": [["Sr", "2a", 0, 0, 0], ["Ir", "2c", 0, 0.5, 0.25], ["Al", "2d", 0, 0.5, 0.75], ["Si", "4e", 0, 0, 0.3813]], "relaxed_in": "r²SCAN", "before_relaxation": {"source": "a calculated one from the Alexandria database", "space_group": "I-4m2", "cell": {"a": 4.099, "c": 10.825}, "sites": [["Sr", "2a", 0, 0, 0], ["Ir", "2c", 0, 0.5, 0.25], ["Al", "2d", 0, 0.5, 0.75], ["Si", "4e", 0, 0, 0.3826]]}}, "values": {"formation_energy_eV_per_atom": -0.63, "energy_above_hull_meV_per_atom": 76, "cohesive_energy_eV_per_atom": 5.0, "band_gap_eV": 0.0, "states_at_fermi_level_per_eV_per_atom": 0.28, "unenhanced_sommerfeld_coefficient_mJ_per_K2_per_mol_of_atoms": 0.66, "density_g_per_cm3": 6.7, "volume_Å3_per_atom": 17.99, "magnetic_order": "none", "formation_energy_with_spin_orbit_eV_per_atom": -0.622, "band_gap_with_spin_orbit_eV": 0.0, "states_at_fermi_level_with_spin_orbit_per_eV_per_atom": 0.3, "dimensions_of_bonding": 3, "is_polar": false, "nearest_neighbours_Å": {"Al–Si": 2.48, "Ir–Si": 2.48, "Sr–Si": 3.16}, "neighbours": {"Sr": "8 Si at 3.16 Å, 4 Ir at 3.38 Å and 4 Al at 3.38 Å", "Ir": "4 Si at 2.48 Å, 4 Al at 2.89 Å and 4 Sr at 3.38 Å", "Al": "4 Si at 2.48 Å, 4 Ir at 2.89 Å and 4 Sr at 3.38 Å", "Si": "2 Ir at 2.48 Å, 2 Al at 2.48 Å, 1 Si at 2.56 Å and 4 Sr at 3.16 Å"}, "lowest_mixture_of_other_formulas": [{"formula": "Sr3IrSi5", "space_group": "P-62m", "share_of_atoms": 0.45, "formation_energy_eV_per_atom": -0.624, "structure_is_from": "our own calculations"}, {"formula": "IrAl2", "space_group": "Cmcm", "share_of_atoms": 0.3, "formation_energy_eV_per_atom": -0.881, "structure_is_by_analogy": true}, {"formula": "SrIrSi3", "space_group": "I4mm", "share_of_atoms": 0.25, "formation_energy_eV_per_atom": -0.645, "structure_is_by_analogy": true}], "energy_above_that_mixture_meV_per_atom": 76}, "notes_on_the_results": {"notes": ["No lower state came from starting with parallel or opposed spins.", "Its electrons could fill whole bands, but these overlap the next by at least 1.51 eV."]}, "run_times": {"relaxation_and_ground_state": ["The learned potential PET-MAD, first guess at the structure, which DFT may not use (5 atoms): 15 s on 4 vCPUs (AMD EPYC).", "r²SCAN single point, 9 runs: from 5 s (5 atoms, 392 k-points, light settings) to 12 s (10 atoms, 200 k-points, spin-polarised, light settings) on 4 vCPUs (AMD EPYC), summing to 73 s.", "r²SCAN single point (10 atoms, 288 k-points, spin-polarised, light settings): 12 s on 16 vCPUs (AMD EPYC).", "r²SCAN relaxation (5 atoms, 400 k-points, 6 steps): 13 s on 4 vCPUs (AMD EPYC).", "r²SCAN single point with band energies (5 atoms, 512 k-points, bands at 210 k-points): 17 s on 4 vCPUs (AMD EPYC).", "r²SCAN single point with density of states (5 atoms, 243 k-points, 1,944-point k-mesh for the density of states): 11 s on 4 vCPUs (AMD EPYC).", "r²SCAN+SOC single point with density of states (5 atoms, 243 k-points, 1,944-point k-mesh for the density of states): 14 s on 16 vCPUs (AMD EPYC).", "Together these used 16 vCPU-minutes."]}}